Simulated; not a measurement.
{"property": "capture of carriers at a defect's level", "host": "α-quartz SiO₂", "formula": "SiO2", "space_group": "P3_221", "defect": "an interstitial Au", "symbol": "Au_i", "level": "(+1/0)", "series": ["Capture at the levels of Au_i in α-quartz SiO₂", "Capture at the (+1/0) level of Au_i in α-quartz SiO₂, alone and with a neighbouring defect", "Capture at the (+1/0) level of interstitials in α-quartz SiO₂", "Capture at the (+1/0) level of interstitial Au, in several hosts"], "method": "Every value is calculated by DFT, and not measured, in our plane-wave PAW DFT code. Each is under its method's name: the screened hybrid HSE06; DD-r²SCAN, which is r²SCAN with a share of 1/ε∞ = 0.417 of unscreened exact exchange; the middle-range hybrid HISS; or plain r²SCAN, whose gap is too narrow. The cell has 144 sites, on r²SCAN's lattice, with one mean-value k-point and smooth cutoffs centred on 510 eV (HSE06 and HISS) and 540 eV (DD-r²SCAN and r²SCAN). Each charge's start came from a search of many sites, shapes and spins in r²SCAN and HSE06. HSE06 relaxed those starts. To find two states that a downhill path joins, one charge's structure is then given the other charge and relaxed. Each method relaxed both states at those spins, and followed each along the line through the minima, with closed shells kept unpolarised. Lower electronic states were searched for at both minima's structures, and not at the other points. The points take a looser SCF tolerance than the default, which moved a test's energy by under 0.2 meV. Where the carrier leaves its orbital on the defect, the difference of the two curves is extended as a straight line. Levels have Kumagai and Oba's correction (Phys. Rev. B 89, 195205), and count from that method's own band edges. The ions beyond the cell are added, as a second vibration that a point charge displaces, to the relaxation energies, Huang–Rhys factors, light, barriers and cross-sections. Cross-sections follow Alkauskas, Yan and Van de Walle (Phys. Rev. B 90, 075202), on each method's anharmonic curves. All take HSE06's electron–phonon coupling with the bands within 26 meV of the edge, uncorrected for the cell's charge, and a point charge's Sommerfeld factor at HSE06's harmonic mean mass. That analysis is by our own code. There is no spin–orbit coupling, dispersion term, vibrational entropy or narrowing of the gap by vibrations.", "lab_check": {"result": "This kind missed most of the marks that were set before it was compared with measurements. Only its levels passed. The figures are HSE06's, mostly for Si, Ge and GaN, and no gate oxide or silicon nitride was checked.", "levels": "Passed in HSE06 and DD-r²SCAN, and missed in the other two. 55 of 57 were found, and missed by 0.13 eV on average (10% of the gap), and by up to 0.67. DD-r²SCAN's missed by 0.13, HISS's by 0.18 and r²SCAN's by 0.28. Differences within a host missed by 0.14 eV, which is 90% of their mean size, though those over 0.2 eV had the right sign in 93% of pairs. The only three in oxides (Ga₂O₃ and ZnO) were all about 0.4 eV too shallow (34 to 71% of their depth). HSE06's gaps of GaN and AlN are 8% too narrow, and the other hybrids' 5 to 16% too wide. Oxides' gaps may be further off.", "relaxation_energies": "Missed. 20 were too large by 0.17 eV on average (53% of the measured mean), as an offset and not a factor, and the other hybrids' were larger still. In GaN about 0.07 eV of that comes from how the measured ones are defined. Changes within a host were good to 28%, and those over 0.1 eV had the right sign in 96% of pairs. Ten phonon energies were 37% too low, largely as they leave out the ions beyond the cell.", "light": "Missed. All 16 energies were too low, by 0.45 eV on average (17%; DD-r²SCAN's missed by 12% and HISS's by 11%) and by up to 1.3 in ZnO, though changes over 0.2 eV within a host all had the right sign. Ten widths in GaN were within 11% on average, but their order was unreliable.", "cross_sections": "Missed badly. 30 of 44 got a value. The 16 that release under three times their relaxation energy were off by a median factor of 10, and by up to 10⁵. The other 14 were off by a median factor of about 6,000, and by up to 10¹⁰ or more, nearly all too low, as were all 7 at attractive centres.", "barriers": "Missed. The cross-sections' own had a value for only 11, which missed by 0.02 eV on average, or as much as their size. Of the 16 classical barriers on the curves, 8 were under 0.1 eV, and the rest were 0.12 to 2.3 eV. So a high barrier or a small cross-section here doesn't show that the real capture is slow."}, "known_error": "A random sample, of 69 levels of 25 defects, was repeated in HSE06 in a cell about twice as large, at one k-point. In gaps over 2 eV the levels moved by 0.3% of the gap on average, the relaxation energies by 1.5% of their mean and the barriers by 5% of theirs. In narrower gaps those were 1.3%, 7% and 27%, the last mostly in a few cases. Cross-sections typically moved under twofold, but at worst by over 10⁵ (in Ge). By the later, fuller set of those repeats, about one in nine distances between the minima, and one in seven Huang–Rhys factors, moved by 10% or more. Searching 26 crossings in all coordinates changed their barriers by about 20% of their mean, and lowered 5 by over 0.1 eV. In a small cell, VASP's HSE06 repeated 172 sums of the two relaxation energies to 0.3% of their mean in the wider gaps, and to 0.5% in the narrower. In one more it ended in another electronic state, and was 55% higher. A barrier that rests on an extended curve is rough. Searching 47 defects again, with three times the random moves, found a state that was over 0.1 eV lower at 5 of their 154 stable charges (3%), all in oxides.", "definitions": "Q is the mass-weighted distance along the straight line from the higher charge's minimum (x = 0) to the lower's (x = 1). A charge's relaxation energy is its energy at the other's structure above its own minimum. Its phonon energy is from the cell's curvature along Q about that minimum, and its Huang–Rhys factor counts the phonons in its relaxation. A barrier on the curves is the least classical energy at which the two states meet, with the carrier at its band's edge. Tunnelling or a crossing off the line can make a real activation energy far lower, and a repulsive centre's field adds to it. Marcus's is (released − λ)²/4λ, for the mean relaxation energy λ, where the two are within twofold. A capture is inverted if it releases more than the final charge's relaxation energy. Light's energies are vertical ones, between the level and that band's edge. They're given where they lie in the gap and both charges keep the carrier on the defect, and don't show that it glows. A width is at half height, for a Gaussian. It takes one vibration along the line for all those in the cell, and so is narrower than they would give wherever soft and stiff ones both take part. A cross-section is for direct capture by many phonons alone, into one final structure, and is the coefficient over √(3kT/m), with the density-of-states mass. It leaves out capture through excited or hydrogen-like states, other vibrations, Auger capture and light, so a real one can be far larger. The carrier is taken to be in its band, though many oxides trap holes by themselves. A host's atom between the sites, with an empty site beside it, has sometimes just swung aside by about 1 Å, with its bonds whole. A small v is a vacancy.", "notes_with_values_in_HSE06_unless_they_name_another_method": ["Some of these results are doubtful; see the notes after them."], "band_gap_eV": {"HSE06": 7.82, "DD-r²SCAN": 10.58, "HISS": 8.97, "r²SCAN": 6.61}, "level_above_valence_band_eV": {"HSE06": 5.16, "DD-r²SCAN": 6.96, "HISS": 6.05, "r²SCAN": 4.18}, "distance_between_the_minima_u½Å": {"HSE06": 7.57, "DD-r²SCAN": 7.59, "HISS": 7.48, "r²SCAN": 7.31}, "longest_move_of_an_atom_Å": {"HSE06": 0.46, "DD-r²SCAN": 0.44, "HISS": 0.44, "r²SCAN": 0.45}, "part_of_each_relaxation_energy_from_ions_beyond_the_cell_eV": 0.33, "states": [{"charge": 1, "net_spin_μB": 0, "structure_in_HSE06": "One Au lies between the sites, with 2 O at 2.06 Å.", "relaxation_energy_eV": {"HSE06": 1.74, "DD-r²SCAN": 1.78, "HISS": 1.82, "r²SCAN": 1.74}, "phonon_energy_meV": {"HSE06": 17, "DD-r²SCAN": 18, "HISS": 18, "r²SCAN": 18}, "Huang_Rhys_factor": {"HSE06": 83.0, "DD-r²SCAN": 85.0, "HISS": 84.0, "r²SCAN": 80.0}}, {"charge": 0, "net_spin_μB": 1, "structure_in_HSE06": "One Au lies between the sites, with 8 O at 2.42 to 3.01 Å and 4 Si at 2.71 to 3.10 Å. Only an atom's twelve nearest neighbours are counted, and others may be as near as the last.", "relaxation_energy_eV": {"HSE06": 1.96, "DD-r²SCAN": 2.1, "HISS": 2.1, "r²SCAN": 1.86}, "phonon_energy_meV": {"HSE06": 15, "DD-r²SCAN": 15, "HISS": 16, "r²SCAN": 15}, "Huang_Rhys_factor": {"HSE06": 110.0, "DD-r²SCAN": 120.0, "HISS": 120.0, "r²SCAN": 100.0}}], "electron_capture": {"reaction": "Au_i(+1) + e⁻ → Au_i(0)", "centre": "attractive", "energy_released_eV": {"HSE06": 2.66, "DD-r²SCAN": 3.62, "HISS": 2.92, "r²SCAN": 2.43}, "barrier_rests_on_an_extended_curve_in": "HSE06, DD-r²SCAN, HISS and r²SCAN", "barrier_on_the_curves_eV": {"r²SCAN": 0.04}, "Marcus's_barrier_eV": {"HSE06": 0.09, "DD-r²SCAN": 0.36, "HISS": 0.12, "r²SCAN": 0.06}, "emitted_light_eV": {"HSE06": 0.7, "DD-r²SCAN": 1.52, "HISS": 0.82, "r²SCAN": 0.57}, "its_width_at_0_K_eV": {"DD-r²SCAN": 0.6, "HISS": 0.59}, "absorbed_light_that_frees_the_carrier_eV": {"HSE06": 4.4, "DD-r²SCAN": 5.4, "HISS": 4.74, "r²SCAN": 4.17}, "doubts_on_the_cross_section": "A value over 8.7e-14 cm² passes what s-wave scattering allows at 300 K, so it only shows that the capture is very fast.", "direct_multiphonon_cross_section_at_300_K_cm²": {"HSE06": 4e-13, "DD-r²SCAN": 7.7e-16, "HISS": 2.2e-13, "r²SCAN": 1.3e-12}, "its_range_among_the_hybrids_in_decades": 2.7, "in_HSE06": {"coupling_eV_per_u½Å": 0.046, "coupling_taken_at": "Au_i(0)", "Sommerfeld_factor_at_300_K": 25.0, "coefficient_at_300_K_cm³_per_s": 6.6e-06, "cross_section_cm²": {"150 K": 4.7e-13, "450 K": 4e-13}, "its_activation_energy_near_300_K_eV": 0.0}}, "hole_capture": {"reaction": "Au_i(0) + h⁺ → Au_i(+1)", "centre": "neutral", "energy_released_eV": {"HSE06": 5.16, "DD-r²SCAN": 6.96, "HISS": 6.05, "r²SCAN": 4.18}, "barrier_on_the_curves_eV": {"HSE06": "over 2.5", "DD-r²SCAN": "over 2.5", "HISS": "over 2.5"}, "Marcus's_barrier_eV": {"HSE06": 1.48, "DD-r²SCAN": "over 2.5", "HISS": 2.14, "r²SCAN": 0.79}, "emitted_light_eV": {"HSE06": 3.42, "DD-r²SCAN": 5.18, "HISS": 4.23, "r²SCAN": 2.44}, "its_width_at_0_K_eV": {"HSE06": 0.55, "DD-r²SCAN": 0.55, "HISS": 0.56, "r²SCAN": 0.55}, "absorbed_light_that_frees_the_carrier_eV": {"HSE06": 7.12, "DD-r²SCAN": 9.06, "HISS": 8.15, "r²SCAN": 6.04}, "doubts_on_the_cross_section": "The coupling along the line is very weak, as it is where symmetry forbids it, so other vibrations, or a band just past the edge, may carry the capture.", "direct_multiphonon_cross_section_at_300_K_cm²": {"HSE06": "under 1e-24", "DD-r²SCAN": "under 1e-24", "HISS": "under 1e-24", "r²SCAN": "under 1e-24"}, "in_HSE06": {"coupling_eV_per_u½Å": 0.0001, "coupling_taken_at": "Au_i(+1)", "Sommerfeld_factor_at_300_K": 1.0}}, "agreement_between_methods": {"the_level_lies": {"in the gap's upper half": "HSE06, DD-r²SCAN, HISS and r²SCAN"}, "the_lower_barrier_on_the_curves_is": {"the electron's": "HSE06, DD-r²SCAN, HISS and r²SCAN"}, "the_electron's_capture_is": {"inverted": "HSE06, DD-r²SCAN, HISS and r²SCAN"}, "the_hole's_capture_is": {"inverted": "HSE06, DD-r²SCAN, HISS and r²SCAN"}, "range_of_λ_among_the_hybrids_as_percent_of_its_mean": 6}, "atoms_in_HSE06": {"orbital_that_takes_the_carrier": "By Löwdin's projections at x = 0.5 and one k-point, which can make like atoms differ, it has 61% on Au1 (mostly s), 8% on O2 (mostly p) and 8% on O1 (mostly p), and 1% on the half of the atoms that is furthest from the defect.", "bonds_and_near_distances_that_change_most_Å_from_+1_to_0": ["O1–Au1 2.064 → 2.421", "O2–Au1 2.064 → 2.420", "O2–Si4 1.679 → 1.613", "Si3–O1 1.679 → 1.613", "O2–Si1 1.683 → 1.636", "Si2–O1 1.683 → 1.636"], "columns": "atom | place at x = 0, in Å from the defect's middle | move to x = 1, in Å | moments at x = 0 and 1, in μB | Bader charges likewise", "nearest_atoms": ["Au1 | 0.00 0.00 0.00 | -0.23 0.40 0.00 | 0.00 0.50 | 0.56 0.00", "O1 | 1.84 0.92 -0.18 | 0.28 0.02 0.08 | 0.00 0.07 | -1.55 -1.66", "O2 | -1.72 -1.13 0.18 | -0.16 -0.24 -0.08 | 0.00 0.07 | -1.55 -1.66", "Si1 | -2.70 -0.35 -0.94 | 0.05 -0.02 0.00 | 0.00 0.03 | 3.35 3.33", "Si2 | 1.65 2.16 0.94 | -0.01 -0.05 0.00 | 0.00 0.03 | 3.35 3.33", "Si3 | 2.77 -0.29 -0.87 | 0.02 -0.02 0.01 | 0.00 0.01 | 3.34 3.35", "Si4 | -1.13 -2.54 0.87 | 0.01 -0.03 -0.01 | 0.00 0.01 | 3.34 3.35"]}, "curves_in_HSE06": {"columns": "x | Q in u½Å | the cell's energy in eV above its own minimum, of Au_i(+1) | of Au_i(0). Brackets mark a point that the curve leaves out, as one charge's electrons are changing their state there or before it, and a dash one that wasn't obtained.", "points": ["-1.01 | -7.62 | 2.569 | –", "-0.74 | -5.63 | 1.398 | –", "-0.50 | -3.80 | 0.617 | (2.948)", "-0.28 | -2.11 | 0.180 | (2.361)", "0.00 | 0.00 | 0.000 | 1.629", "0.25 | 1.89 | 0.119 | 0.946", "0.50 | 3.78 | 0.427 | 0.416", "0.75 | 5.67 | 0.868 | 0.101", "1.00 | 7.57 | 1.412 | 0.000", "1.29 | 9.77 | 2.165 | 0.130", "1.63 | 12.35 | 3.198 | 0.581", "2.00 | 15.13 | 4.486 | 1.379", "2.40 | 18.17 | 6.124 | 2.601"]}, "host_crystal": {"primitive_cell_Å": ["4.9192 0.0000 0.0000", "-2.4596 4.2602 0.0000", "0.0000 0.0000 5.4160"], "supercell_matrix": [[-2, 1, 0], [-2, -3, 0], [2, 1, 2]], "nearest_image_Å": 13, "means_over_directions_in_r²SCAN": {"optical_permittivity": 2.4, "static_permittivity": 4.5, "mean_longitudinal_optical_phonon_meV": 124}, "masses_of_one_band_and_valley_in_HSE06": {"electron": {"density_of_states": 0.49, "harmonic_mean": 0.49}, "hole": {"density_of_states": 4.2, "harmonic_mean": 3.0}}}, "notes_on_the_results": {"notes_with_values_in_HSE06_unless_they_name_another_method": ["Au_i(0) is never the lowest charge (a negative U), by at least 0.39 eV: +1 and -1 are equal at 4.76 eV from the valence band's edge.", "When the lowest Au_i(0) was given a hole, it relaxed to a state 0.09 eV above the lowest Au_i(+1).", "In r²SCAN the curves leave out one or more points at or between the minima, from where the energy or slope breaks from their trend, so barriers beyond that are less sure.", "A level that involves a strongly relaxed state can depend on the cell. "]}, "run_times": ["HSE06 relaxation and search for lower electronic states in our DFT code, 4 runs (145 atoms): 18 to 28 s each on one H200.", "HSE06 in our DFT code: both charges' relaxations, the points of both curves, and the searches for lower electronic states (145 atoms): 103 s on one H200.", "HSE06 relaxation of the perfect supercell, and band edges in the primitive cell, in our DFT code (144 atoms): 15 s on one H200.", "HSE06 electron–phonon couplings with the band edges in our DFT code (145 atoms): 119 s on one H200.", "DD-r²SCAN in our DFT code: both charges' relaxations, the points of both curves, and the searches for lower electronic states (145 atoms): 196 s on one H200.", "DD-r²SCAN relaxation of the perfect supercell, and band edges in the primitive cell, in our DFT code (144 atoms): 14 s on one H200.", "HISS in our DFT code: both charges' relaxations, the points of both curves, and the searches for lower electronic states (145 atoms): 150 s on one H200.", "HISS relaxation of the perfect supercell, and band edges in the primitive cell, in our DFT code (144 atoms): 24 s on one H200.", "r²SCAN in our DFT code: both charges' relaxations, the points of both curves, and the searches for lower electronic states (145 atoms): 511 s on 32 vCPUs (AMD EPYC).", "r²SCAN relaxation of the perfect supercell, and band edges in the primitive cell, in our DFT code (144 atoms): 10 s on 32 vCPUs (AMD EPYC)."]}